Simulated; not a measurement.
{"formula": "MoSeS", "space_group": "P-3m1", "property": "dielectric response", "method": {"name": "r²SCAN perturbation theory for the field, and r²SCAN+rVV10 finite displacements for the vibrations, at 0 K", "program": "dft"}, "notes": ["In our tests on crystals that have gaps under 1.5 eV and no Pb or Bi, the electronic permittivity was up to 40% off.", "The indices and the reflectance, at normal incidence, hold well below the gap and above the vibrations, and the polarisability is by Clausius and Mossotti's relation. A single permittivity is a mean over directions, and the single index and the reflectance follow from the mean electronic permittivity. The principal indices are listed lowest first, and the birefringence is their spread.", "Tensors have x along a and y in the plane of a and b, and a Born tensor is that of the atom at its site's listed position, with a row for each direction of the field.", "The listed frequencies are harmonic, at Γ and transverse, with each degenerate set given once. Stability away from Γ wasn't calculated."], "caution": "The crystal's structure or ground state is in some doubt; see the notes after the results.", "values": {"static_permittivity": 12.6, "electronic_permittivity": 12.3, "ionic_permittivity": 0.21, "refractive_index": 3.51, "principal_refractive_indices": [2.461, 3.935, 3.935], "birefringence": 1.474, "reflectance_below_the_gap": 0.31, "electronic_polarisability_Å3_per_formula_unit": 11.1, "static_permittivity_tensor": [[15.8, 0, 0], [0, 15.8, 0], [0, 0, 6.08]], "electronic_permittivity_tensor": [[15.5, 0, 0], [0, 15.5, 0], [0, 0, 6.06]], "born_charges_e": [{"site": "Mo", "mean": -0.99, "tensor": [[-1.24, 0, 0], [0, -1.24, 0], [0, 0, -0.48]]}, {"site": "Se", "mean": 0.68, "tensor": [[0.88, 0, 0], [0, 0.88, 0], [0, 0, 0.26]]}, {"site": "S", "mean": 0.31, "tensor": [[0.35, 0, 0], [0, 0.35, 0], [0, 0, 0.22]]}], "infrared_active_frequencies_cm-1": [207, 293, 352, 441], "permittivity_that_each_adds": [0.11, 0.0, 0.1, 0.01], "other_optical_frequencies_cm-1": [21, 43, 208, 297, 353, 446], "highest_polar_longitudinal_frequency_cm-1": 441}, "measured": ["Measured on MoSSe (P3m1): highest zone-centre phonon 442 cm⁻¹ (film, 1 layer, 10 K, Raman).", "Measured on MoSSe (Janus 2H-type monolayer, P3m1): highest zone-centre phonon 441 cm⁻¹ (monolayer, 298 K, Raman)."], "structure": {"cell": {"a": 3.241, "c": 12.871}, "sites": [["Mo", "2c", 0, 0, 0.2375], ["Se", "2d", "1/3", "2/3", 0.3688], ["S", "2d", "1/3", "2/3", 0.1193]], "relaxed_in": "r²SCAN+rVV10", "starting_structure": "a calculated one from the Materials Project"}, "ground_state": {"method": "r²SCAN+rVV10", "program": "dft", "energy_above_hull_meV_per_atom": 16, "magnetic_order": "none"}, "notes_on_the_results": {"notes": ["Of the 0.21 that the ions add to the mean permittivity, 0.11 comes from the vibration at 207 cm⁻¹ (kinetic energy 58% Se, 28% S and 15% Mo) and 0.10 from that at 352 cm⁻¹ (57% S and 39% Mo). The polar vibrations' mean frequency, weighted by what each adds and taken over inverse squares, is 252 cm⁻¹.", "The lowest optical vibration's kinetic energy is 47% Mo, 38% Se and 15% S, and the highest one's 67% S and 31% Mo.", "The structure's symmetry forbids piezoelectricity.", "The remaining notes are on the crystal's structure and ground state.", "At its size, the gap in r²SCAN+rVV10 is typically 20 to 40% too narrow, by our tests, and can be under half the real one."], "on_the_method": {"known_error": "In our tests against measurements, in r²SCAN, electronic permittivities over 5, in transition metals' compounds, were typically 16% too high (12 crystals), and static ones under 20 in those compounds were 13% off (10, mostly measured at room temperature)."}}, "run_times": {"this_property": ["r²SCAN+rVV10 finite-difference Γ-point phonons with their ground state (6 atoms, 225 k-points): 51 s on 4 vCPUs (Intel Xeon).", "r²SCAN DFPT permittivity and Born charges with their ground state (6 atoms, 225 k-points, 225-point k-mesh for the density and further k-points of its own for the field's response): 40 s on 4 vCPUs (Intel Xeon).", "Together these used 6.1 vCPU-minutes."]}}